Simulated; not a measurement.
{"formula": "TlF", "space_group": "Pbcm", "property": "refractive index and optical absorption", "method": {"name": "r²SCAN+rVV10 by independent particles, moved to HSE06's gap, without excitons, local fields, phonons or spin–orbit coupling", "program": "dft", "known_error": "In our tests on 54 crystals with direct gaps over 1.2 eV, it missed the refractive index measured below the gap by 3% on average, while Abbe numbers were about a quarter too high, and absorption near the edge was often only half the measured."}, "notes": ["Local fields would lower the index and the absorption most for light polarised perpendicular to its layers. In our tests on four layered semiconductors, that index less the one within the layers was 0.2 to 0.6 too high, so a large birefringence may be half the real one, and a small one many times too small or of the wrong sign. If p, d or f levels of Tl form a band edge, spin–orbit coupling mixes them, which can shrink the spread between polarisations.", "The onsets share the error of HSE06's gap. In our tests on 150 semiconductors to which it gave 1 to 4 eV, HSE06 missed the measured gap by 0.3 eV on average, and was up to about 1 eV too narrow in ionic ones.", "In our tests on five halides of Tl or Pb, HSE06's gap with the coupling was 0.4 to 1.0 eV narrower than the measured one.", "Coordinates of k are in the reciprocal axes of the conventional cell.", "The remaining notes are on the crystal's structure and ground state.", "Without spin–orbit coupling, the gap in r²SCAN+rVV10 of a halide of Tl or Pb is typically about 10% too narrow.", "With spin–orbit coupling a gap in r²SCAN+rVV10 is usually too narrow, so it needn't be nearer the real one than the gap without."], "caution": "Some of these results are doubtful; see the notes after them.", "structure": {"cell": {"a": 6.051, "b": 5.384, "c": 5.022}, "sites": [["Tl", "4d", 0.2384, 0.0132, 0.25], ["F", "4d", 0.3637, 0.5689, 0.25]], "relaxed_in": "r²SCAN+rVV10", "starting_structure": "a measured one from the Crystallography Open Database"}, "values": {"refractive_index_at_long_wavelengths": 2.13, "electronic_permittivity": 4.55, "refractive_index_at_589_nm": 2.23, "refractive_index_at_589_nm_by_polarisation": {"along a": 2.19, "along b": 2.24, "along c": 2.26}, "birefringence_at_long_wavelengths": 0.05, "birefringence_at_589_nm": 0.072, "abbe_number": 15, "onset_of_direct_absorption_at_1_per_μm_eV": 3.87, "onset_above_band_gap_eV": 0.29, "onset_of_direct_absorption_at_10_per_μm_eV": 4.05, "direct_absorption_at_589_nm_per_μm": 0, "efficiency_of_an_ideal_solar_cell_0.5_μm_thick_by_direct_absorption_percent": 0.1}, "measured": ["Measured: refractive index 2.055 (at 589 nm)."], "ground_state": {"method": "r²SCAN+rVV10", "program": "dft", "energy_above_hull_meV_per_atom": 0, "magnetic_order": "none"}, "notes_on_the_results": {"notes": ["Every transition is moved up by 0.55 eV, which makes the least direct gap 3.87 eV, as in HSE06. The band gap in HSE06 is 3.58 eV, and without phonons nothing is absorbed between the two.", "The transition across r²SCAN+rVV10's least direct gap, at a point near k = (0.5, 0.44, 0.39), is allowed: its Kane energy 2|p|²/m is 3.41 eV, as a mean over polarisations (0.00 along a, 3.5 along b and 6.8 along c).", "Some polarisation reaches 1 per μm at 3.87 eV, and at 4.07 eV all of them do, a spread of 0.20 eV. By axis, it is first reached at 4.07 eV along a, 3.87 eV along b and 3.87 eV along c.", "Up to 11 eV, the mean ε₂, smoothed, has peaks of 9.2 at 5.2 eV and 3.6 at 7.5 eV.", "Spin–orbit coupling, which is left out, narrows the least direct gap by 0.14 eV, and may move the onsets by as much.", "The remaining notes are on the crystal's structure and ground state.", "Its volume ends 6% smaller than in the measured structure from which it began. The calculation leaves out thermal and zero-point expansion."]}, "run_times": {"this_property": ["HSE06 single point with band energies (8 atoms, 36 k-points, bands at 7 k-points): 12 s on 16 vCPUs (AMD EPYC).", "r²SCAN+rVV10 single point with independent-particle optics, 2 runs (8 atoms, 96 k-points): 13 s (1 k-point for the optics, 16 empty bands) and 85 s (32 empty bands) on 4 vCPUs (AMD EPYC).", "Together these used 9.7 vCPU-minutes."]}}